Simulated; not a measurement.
{"formula": "YTe3", "space_group": "Cmcm", "property": "sound speeds, the Debye temperature, and rough estimates of the thermal conductivity", "method": {"name": "Christoffel's equation for sound, starting from the crystal as relaxed in PBEsol", "program": "dft", "run_in": "PBEsol", "by_quantity": ["Debye temperature, longitudinal speed of sound, transverse speed of sound: PBEsol, from the elastic constants"], "in_general": "The elastic constants, from strained cells in the ground state's own method, give the speeds and the Debye temperature. Cahill's model gives the conductivity of a glass, and Slack's formula a rough one for the crystal, with no scattering calculated and the anharmonicity guessed from Poisson's ratio. In our test on 51 measured crystals, with r²SCAN's elastic constants, Slack's was typically off by a factor of 2.6, either way. The ground state's own program gives the stresses. Our own scripts fit the elastic constants to them, and apply the published formulas.", "caveats": ["PBEsol has no long-range dispersion forces, so any speed that rests on contacts between neutral layers, chains or molecules is unsure."]}, "notes": ["PBEsol has no long-range dispersion forces, so any speed that rests on contacts between neutral layers, chains or molecules is unsure."], "caution": "Some of these results are doubtful; see the notes after them.", "structure": {"cell": {"a": 4.22, "b": 25.425, "c": 4.344}, "sites": [["Y", "4c", 0, 0.1696, 0.25], ["Te", "4c", 0, 0.294, 0.25], ["Te", "4c", 0, 0.5726, 0.25], ["Te", "4c", 0, 0.9266, 0.25]], "relaxed_in": "PBEsol", "starting_structure": "a calculated one from the Materials Project"}, "values": {"longitudinal_sound_speed_of_a_polycrystal_in_km/s": 3.26, "shear_sound_speed_of_a_polycrystal_in_km/s": 1.84, "Debye_mean_of_the_sound_speeds_in_km/s": 1.92, "highest_sound_speed_in_any_direction_in_km/s": 4.62, "lowest_sound_speed_in_any_direction_in_km/s": 1.38, "acoustic_impedance_of_a_polycrystal_in_MRayl": 21.9, "Debye_temperature_from_the_elastic_constants_in_K": 186, "least_lattice_thermal_conductivity_at_300_K_by_Cahill's_model_in_W/(m_K)": 0.4, "lattice_thermal_conductivity_at_300_K_by_Slack's_formula_in_W/(m_K)": null}, "notes_on_the_results": {"notes": ["Sound, from the elastic constants by the DFT code's PBEsol: in a polycrystal 3.26 km/s lengthwise and 1.84 in shear, from a bulk modulus of 41.2 GPa, a shear modulus of 22.8 GPa and a density of 6.72 g/cm³. Its acoustic impedance is 21.9 MRayl.", "The three waves' speeds in km/s are 3.88, 2.86 and 1.43 along a; 2.59, 1.43 and 1.38 along b; 3.97, 2.86 and 1.38 along c. Over all directions they range from 1.38 to 4.62.", "Debye temperature: 186 K, from a mean speed of 1.92 km/s, which is over the single crystal's directions and weights the slowest waves most.", "Cahill's model gives 0.40 W/(m K) at 300 K for the conductivity that its lattice would have as a glass, which is roughly the least that it could have.", "In PBEsol it is a metal, whose electrons carry and scatter heat, so Slack's estimate is left out.", "A strain moves atoms by up to 0.09 Å, so a constant may depend on the strain's size."]}, "run_times": {"this_calculation": ["PBEsol relaxation in a fixed cell for the elastic constants, 7 runs (8 atoms, 16×16×16 k-mesh): from 58 s (3 steps) to 7.6 min (6 steps) on 16 vCPUs, summing to 33 min.", "PBEsol single point for the elastic constants (8 atoms, 16×16×16 k-mesh): 20 s on 16 vCPUs (AMD EPYC).", "Together these used 9.0 vCPU-hours."]}}